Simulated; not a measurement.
{"formula": "Cs6Au2BrCl3", "space_group": "C2/m", "property": "electric field gradients and quadrupole couplings", "method": {"name": "r²SCAN+rVV10", "program": "dft", "known_error": "These runs use's own PAW data, which differ from the ground state's."}, "notes": ["The gradients are for atoms at rest. Vzz is the tensor's principal value of largest size. A coupling is the size of eQVzz/h, for the isotope's tabulated quadrupole moment Q (Stone, IAEA, INDC(NDS)-0833, 2021). A site's number counts its element's sites in the structure's order.", "Spin–orbit coupling is left out, which can move the gradients at and beside Au. In our tests it moved some heavy elements' by next to nothing, and Bi's in Bi₂Se₃ by over half.", "The remaining notes are on the crystal's structure and ground state.", "In our tests on compounds of Rh, Ir, Pd, Pt or Au with oxygen or a halogen, the gap in r²SCAN+rVV10 was typically 30 to 50% narrower than HSE06's, which may itself be too wide."], "structure": {"cell": {"a": 21.758, "b": 4.961, "c": 10.005, "beta": 103.8}, "sites": [["Cs", "4i", 0.1637, 0, 0.5931], ["Cs", "4i", 0.1698, 0, 0.0805], ["Cs", "4i", 0.4983, 0, 0.2574], ["Au", "4i", 0.3322, 0, 0.6621], ["Br", "2a", 0, 0, 0], ["Cl", "2c", 0, 0, 0.5], ["Cl", "4i", 0.3339, 0, 0.1637]], "relaxed_in": "r²SCAN+rVV10", "starting_structure": "a calculated one from the Alexandria database"}, "values": {"sites": {"Cs1": {"Vzz_1e21_V_per_m2": -0.26, "asymmetry": 0.38, "isotope": "133Cs", "quadrupole_coupling_size_MHz": 0.021, "highest_NQR_line_MHz": 0.004}, "Cs2": {"Vzz_1e21_V_per_m2": -1.59, "asymmetry": 0.11, "isotope": "133Cs", "quadrupole_coupling_size_MHz": 0.132, "highest_NQR_line_MHz": 0.028}, "Cs3": {"Vzz_1e21_V_per_m2": 1.76, "asymmetry": 0.17, "isotope": "133Cs", "quadrupole_coupling_size_MHz": 0.146, "highest_NQR_line_MHz": 0.031}, "Au": {"Vzz_1e21_V_per_m2": 1.2, "asymmetry": 0.03, "Vzz_axis": "at 52° to its shortest bond (to Cs)", "isotope": "197Au", "quadrupole_coupling_size_MHz": 15.8, "highest_NQR_line_MHz": 7.92}, "Br": {"Vzz_1e21_V_per_m2": 0.54, "asymmetry": 0.53, "isotope": "79Br", "quadrupole_coupling_size_MHz": 4.01, "highest_NQR_line_MHz": 2.09}, "Cl1": {"Vzz_1e21_V_per_m2": -0.183, "asymmetry": 0.63, "isotope": "35Cl", "quadrupole_coupling_size_MHz": 0.361, "highest_NQR_line_MHz": 0.192}, "Cl2": {"Vzz_1e21_V_per_m2": -0.189, "asymmetry": 0.08, "isotope": "35Cl", "quadrupole_coupling_size_MHz": 0.373, "highest_NQR_line_MHz": 0.187}}}, "ground_state": {"method": "r²SCAN+rVV10", "program": "dft", "energy_above_hull_meV_per_atom": 65, "magnetic_order": "none"}, "notes_on_the_results": {"notes": ["By Löwdin's projections in the DFT code, Au's d orbitals hold 9.83 electrons, and dxy + dx²−y² − (dxz + dyz)/2 − dz² is 0.00, with z along the axis of Vzz. These counts move charge from anions to cations, so they compare only between sites with like neighbours, and to about 0.03 electron. A positive imbalance makes Vzz more positive, but uneven p orbitals, which aren't counted, often outweigh it.", "The gradient at Au is less sure than the known error says. Those of linear gold(I) were 11 to 38% too small, and those of square-planar gold(III) up to 1.9 mm/s off, most of all where the measured one is near zero."]}, "run_times": {"this_property": ["r²SCAN+rVV10 single point with electric field gradients (12 atoms, 96 k-points): 42 s on 4 vCPUs (Intel Xeon).", "r²SCAN+rVV10 single point (12 atoms, 96 k-points): 20 s on 16 vCPUs (Intel Xeon).", "Together these used 8.1 vCPU-minutes."]}}